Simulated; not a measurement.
{"formula": "SbI5Cl6", "space_group": "P-1", "property": "electric field gradients and quadrupole couplings", "method": {"name": "r²SCAN+rVV10", "program": "dft", "known_error": "In our tests on 74 crystals, 83 quadrupole couplings of various elements lay typically 10% from the measured ones, and within 25% four times in five, though small ones can be far off."}, "notes": ["The gradients are for atoms at rest. Vzz is the tensor's principal value of largest size. A coupling is the size of eQVzz/h, for the isotope's tabulated quadrupole moment Q (Stone, IAEA, INDC(NDS)-0833, 2021). A site's number counts its element's sites in the structure's order.", "Spin–orbit coupling is left out, which can move the gradients at and beside Sb and I. In our tests it moved some heavy elements' by next to nothing, and Bi's in Bi₂Se₃ by over half."], "caution": "The crystal's structure or ground state is in some doubt; see the notes after the results.", "values": {"sites": {"Sb": {"Vzz_1e21_V_per_m2": 9.43, "asymmetry": 0.53, "isotope": "121Sb", "quadrupole_coupling_size_MHz": 124, "highest_NQR_line_MHz": 35.4}, "I1": {"Vzz_1e21_V_per_m2": 155, "asymmetry": 0.09, "isotope": "127I", "quadrupole_coupling_size_MHz": 2579, "highest_NQR_line_MHz": 773}, "I2": {"Vzz_1e21_V_per_m2": -93.2, "asymmetry": 0.71, "isotope": "127I", "quadrupole_coupling_size_MHz": 1551, "highest_NQR_line_MHz": 430}, "I3": {"Vzz_1e21_V_per_m2": 158, "asymmetry": 0.05, "isotope": "127I", "quadrupole_coupling_size_MHz": 2627, "highest_NQR_line_MHz": 788}, "Cl1": {"Vzz_1e21_V_per_m2": 26.6, "asymmetry": 0.03, "Vzz_axis": "towards a neighbouring Sb", "isotope": "35Cl", "quadrupole_coupling_size_MHz": 52.6, "highest_NQR_line_MHz": 26.3}, "Cl2": {"Vzz_1e21_V_per_m2": 25.0, "asymmetry": 0.05, "Vzz_axis": "towards a neighbouring Sb", "isotope": "35Cl", "quadrupole_coupling_size_MHz": 49.4, "highest_NQR_line_MHz": 24.7}, "Cl3": {"Vzz_1e21_V_per_m2": 19.4, "asymmetry": 0.64, "Vzz_axis": "towards a neighbouring Sb", "isotope": "35Cl", "quadrupole_coupling_size_MHz": 38.3, "highest_NQR_line_MHz": 20.4}}}, "structure": {"cell": {"a": 7.601, "b": 7.601, "c": 8.011, "alpha": 89.38, "beta": 112.21, "gamma": 95.99}, "sites": [["Sb", "1a", 0, 0, 0], ["I", "1g", 0, 0.5, 0.5], ["I", "2i", 0.3803, 0.6131, 0.7624], ["I", "2i", 0.4439, 0.6697, 0.281], ["Cl", "2i", 0.0773, 0.3086, 0.0474], ["Cl", "2i", 0.2367, 0.9945, 0.8721], ["Cl", "2i", 0.2389, 0.9627, 0.3041]], "relaxed_in": "r²SCAN+rVV10", "starting_structure": "a calculated one from the Open Quantum Materials Database"}, "ground_state": {"method": "r²SCAN+rVV10", "program": "dft", "energy_above_hull_meV_per_atom": 0, "magnetic_order": "none"}, "notes_on_the_results": {"notes": ["By Löwdin's projections, Cl1's p orbital along the axis of Vzz holds 1.49 electrons, and the two across it 1.95 each on average; Cl2's p orbital along the axis of Vzz holds 1.51 electrons, and the two across it 1.94 each on average; Cl3's p orbital along the axis of Vzz holds 1.57 electrons, and the two across it 1.90 each on average. These counts move charge from anions to cations, so they compare only between sites with like neighbours, and to about 0.03 electron. In our tests such counts followed large changes of a gradient, but not always those of about 10%.", "The remaining notes are on the crystal's structure and ground state.", "In our tests on crystals of molecules, so narrow a gap in r²SCAN+rVV10 was typically 25 to 40% narrower than HSE06's, which may itself be too narrow."]}, "run_times": {"this_property": ["r²SCAN+rVV10 single point with electric field gradients (12 atoms, 100 k-points): 26 s on 16 vCPUs (Intel Xeon).", "r²SCAN+rVV10 single point (12 atoms, 100 k-points): 29 s on 16 vCPUs (Intel Xeon).", "Together these used 15 vCPU-minutes."]}}